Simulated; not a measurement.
{"formula": "Au9Sn", "space_group": "C2/m", "property": "Mössbauer parameters", "of": {"nucleus": "119Sn"}, "method": {"name": "r²SCAN", "program": "dft", "known_error": "In our tests its isomer shifts missed 27 measured ones by 0.12 mm/s on average, and its splittings were typically a quarter off, and too large for tin(II)."}, "notes": ["The parameters are for atoms at rest. Velocities are for the γ ray of 23.87 keV. The splitting has the sign of eQVzz, for the excited level's tabulated quadrupole moment Q of −132 mb (Stone, IAEA, INDC(NDS)-0833, 2021).", "The isomer shift is against CaSnO₃ or SnO₂, from the density at the nucleus by a straight line that is fitted to the measured shifts of 27 sites. How well it ranks similar crystals hasn't been tested.", "Spin–orbit coupling is left out, which can move the gradients at and beside Au and Sn. In our tests it moved some heavy elements' by next to nothing, and Bi's in Bi₂Se₃ by over half.", "Where the asymmetry is near 1, the signs and Vzz's axis say little."], "values": {"sites": {"Sn": {"isomer_shift_mm_per_s": 2.27, "quadrupole_splitting_mm_per_s": 0.2, "Vzz_1e21_V_per_m2": 2.07, "asymmetry": 0.98}}}, "structure": {"cell": {"a": 9.387, "b": 4.182, "c": 9.223, "beta": 88.4}, "sites": [["Au", "2a", 0, 0, 0], ["Au", "4i", 0.1004, 0, 0.2936], ["Au", "4i", 0.2015, 0, 0.6034], ["Au", "4i", 0.2983, 0, 0.9021], ["Au", "4i", 0.4, 0, 0.1958], ["Sn", "2d", 0, 0.5, 0.5]], "relaxed_in": "r²SCAN", "starting_structure": "a calculated one, made by putting other elements into a structure from the Materials Project or the Crystallography Open Database and relaxing it with the learned potential PET-OMat"}, "ground_state": {"method": "r²SCAN", "program": "dft", "energy_above_hull_meV_per_atom": 32, "magnetic_order": "none"}, "notes_on_the_results": {"notes": ["At Sn, a coarser mesh of k-points changes the quadrupole splitting by 0.02 mm/s.", "At Sn the asymmetry is so near 1 that the quadrupole splitting and Vzz have no sign.", "By Löwdin's projections, Sn's valence shell holds 1.71 s and 2.90 p electrons, of which the p orbital along the axis of Vzz holds 0.99 electrons, and the two across it 0.96 each on average. These counts move charge from anions to cations, so they compare only between sites with like neighbours, and to about 0.03 electron. In our tests an imbalance of under 0.2 electron followed the gradient poorly. In a few test crystals an s electron was worth about +3.6 mm/s of shift, and a p electron −0.4."]}, "run_times": {"this_property": ["r²SCAN single point with electric field gradients, 2 runs (10 atoms): 21 s (1,080 k-points) and 58 s (2,430 k-points) on 16 vCPUs.", "r²SCAN single point (10 atoms, 576 k-points): 22 s on 16 vCPUs (Intel Xeon).", "Together these used 27 vCPU-minutes."]}}